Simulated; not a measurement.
{"formula": "AgInAlSe4", "space_group": "I-4", "property": "band gap", "method": {"name": "HSE06, without phonons or spin–orbit coupling", "program": "dft", "known_error": "In our tests HSE06 left no gap in two magnets that are measured to have one of about 1 eV or more."}, "notes": ["The calculation keeps the crystal's symmetry, so it could miss a gap that needs orbitals or charges to order, or atoms to pair."], "caution": "Some of these results are doubtful; see the notes after them.", "values": {"band_gap_eV": 0.0, "sizes_of_the_largest_moments_within_atomic_spheres_μB": {"Se": 0.13, "Ag": 0.12}}, "structure": {"cell": {"a": 5.693, "c": 11.279}, "sites": [["Ag", "2a", 0, 0, 0], ["In", "2b", 0, 0, 0.5], ["Al", "2c", 0, 0.5, 0.25], ["Se", "8g", 0.2398, 0.2585, 0.8551]], "relaxed_in": "r²SCAN+rVV10", "starting_structure": "a calculated one from the Alexandria database"}, "ground_state": {"method": "r²SCAN+rVV10", "program": "dft", "energy_above_hull_meV_per_atom": 104, "band_gap_eV": 0.0, "magnetic_order": "ferromagnetic", "kind_of_order_is_decided_in_this_method": false}, "notes_on_the_results": {"notes": ["It isn't counted as a half-metal in HSE06: the majority spin has a gap of 2.36 eV, but the Fermi level lies at or beyond its lower edge.", "HSE06's run for the gap ends with other moments than the ground state's: the net moment per formula unit goes from 0.54 to 0.98 μB.", "The remaining notes are on the crystal's structure and ground state.", "The magnetic order is undecided, since no order with opposed spins was tried. DFT often gives a metal weak moments that the real one lacks, so this one's may not be real."]}, "run_times": {"this_property": ["HSE06 single point with band energies (7 atoms, 75 k-points, bands at 8 k-points, spin-polarised): 56 s on 16 vCPUs (AMD EPYC).", "PBEsol+U single point (7 atoms, 16 k-points, spin-polarised): 6 s on 4 vCPUs (AMD EPYC).", "HSE06 single point (7 atoms, 75 k-points, spin-polarised): 39 s on 16 vCPUs (AMD EPYC).", "Together these used 26 vCPU-minutes."]}}